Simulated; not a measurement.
{"fragment": "H2O", "formula": "H2O", "covered_by": "F*, 12 in the cell, or 10.8 a nm²", "face": "Mo(321)", "about": "Part of a network of reactions for the thermal atomic layer deposition of Mo on itself. The slab was cut from the crystal at rev-vdW-DF2's lattice (a = 3.149 Å), and is 8.2 Å thick, with its lowest 45% of atoms held. It has narrow (110) terraces, between close-packed steps. In rev-vdW-DF2's tests of this slab with Cl, CO and an adatom, a finer k-mesh than the energies' moved an energy of adsorption by up to 0.02 eV (0.9%), a wider cell (where the site was the same) by 0.010 eV (0.5%), and more held layers by 0.007 eV (0.4%), where the percentages are of those energies' mean size.", "method": "Plane-wave PAW DFT in our DFT code. rev-vdW-DF2 made the structures and vibrations, from starts that learned potentials proposed, and r²SCAN+rVV10, optB88-vdW and RPBE are single points on those structures. optB88-vdW is close kin to rev-vdW-DF2, so their agreement shows little. RPBE has no dispersion, so it binds large fragments too weakly, to the slab and to each other. A star marks what is adsorbed. Energies are electronic, with no zero-point energy unless they say so. PET-MAD ran with D3 dispersion. The slab is Mo66, with its lowest 30 atoms held, in a cell of 1.11 nm² by 25 Å, with a dipole correction. Its k-mesh is 2×2 shifted for structures and 3×3 for energies, which are extrapolated from a Gaussian smearing of 0.2 eV. Each energy had a search for lower electronic states. rev-vdW-DF2's also tested for a magnet, and the other methods have spin only where it found one. In a bond or a structure the slab's atoms are marked (s) and the layer's (l), and z is from the slab's highest atom under the layer alone. Atoms count as bonded within 1.22 times the sum of their covalent radii plus 0.1 Å, and hollows of different stacking aren't told apart. Wavenumbers are with the slab held still, so by the reduced mass the stretch of a bond to one of its atoms is too low, by up to about half where that atom is much the lighter. The layer is held still too, so the stretch of a heavy atom's bond to one of its light atoms can be several times too low. The layer's copies are spectators, and whatever the equation names is added to them. Every structure has that same count, which stay whole on the slab but are arranged anew, and its energy is taken against the layer alone, as its own search arranged it, which needn't be the lowest way. What is added can squeeze the spectators into the rest of a small cell, which can cost more than on a wide face at this coverage. Only a metal atom that is added, bare or in a complex, may bond to spectators, and not if one of its ligands is their like. Any other bond to one counts as another species, and so as another step. Whether such a layer would form, or last at a process's temperature, isn't tested here.", "the_layer_alone_in_rev-vdW-DF2": {"copies_by_their_bonds": {"F to 2 Mo": 6, "F to 3 Mo": 6}}, "known_errors": ["Against 9 binding energies of H, O and small molecules on Ru, Rh and Ir, derived from measurements, the mean absolute error was 0.33 eV (29% of the mean size) in rev-vdW-DF2, 0.49 (43%) in r²SCAN+rVV10, 0.33 (29%) in optB88-vdW and 0.29 (25%) in RPBE. In rev-vdW-DF2, all of them were too strong. RPBE's error is mostly that of NH₃ and two alkanes, which it binds too weakly or not at all. In rev-vdW-DF2, 7 differences between them of over 0.2 eV (0.61 on average) were 25% off, and 100% had the right sign. So rev-vdW-DF2 missed our pass mark (0.2 eV and 25%, with differences under 50% off and 85% right in sign). Trends between faces are barely tested. No measured case had a halogen, a precursor or a large ligand, or was on Mo or a compound.", "That check is of clean faces. Among spectators only two values were checked, water's binding among O on Ru and CO's barrier to burning among O on Rh (with 0.44 of a layer, against the measured 0.5), and the mean absolute error was 0.18 eV (20% of the mean size) in rev-vdW-DF2, 0.33 (37%) in r²SCAN+rVV10, 0.18 (21%) in optB88-vdW and 0.27 (30%) in RPBE. These are too few for a pass.", "A lower arrangement may exist. A fragment that is no step's reactant has seldom had such a start.", "Of 161 random states and tops on covered faces, a search twice as long from another seed found one lower by over 0.1 eV for 29 (18%), by 1.12 eV at most, and only a higher one for 25. It found one for 1 of the 2 that had none.", "In 14 random cases with no spin in the narrower cells, VASP's r²SCAN+rVV10 gave the saddles' heights over their two ends within 0.008 eV of this program's on average (1.0% of their mean size), and 0.04 eV at worst."], "search": "The learned potential PET-MAD relaxed 68 starts, and then 32 changes to the lowest. Another learned potential relaxed the lowest again. DFT relaxed 5 of the proposed structures.", "reaction": "H2O(g) → H2O*", "its_energy_eV": {"covered": {"rev-vdW-DF2": -0.44, "r²SCAN+rVV10": -0.59, "optB88-vdW": -0.49, "RPBE": 0.03, "range": "0.62 eV, 160% of their mean size (0.15 eV without RPBE)", "signs": "too near zero to tell"}, "clean": {"rev-vdW-DF2": -0.85, "r²SCAN+rVV10": -0.98, "optB88-vdW": -0.85, "RPBE": -0.47}}, "rise_from_the_clean_face_eV": {"rev-vdW-DF2": 0.41, "r²SCAN+rVV10": 0.39, "optB88-vdW": 0.36, "RPBE": 0.5, "range": "0.14 eV, 34% of their mean size (0.05 eV without RPBE)", "signs": "agree"}, "in_rev-vdW-DF2": {"bonded": "no bond to the slab", "bonded_on_the_clean_face": "O to 1 Mo", "bonds_to_the_slab_Å": "none, and the nearest contact is 2.60 Å", "own_bonds_Å": {"O1–H2": 0.97, "O1–H3": 0.97}, "bader_charge_e": 0.05, "bader_charges_e": {"O1": -1.12, "H2": 0.59, "H3": 0.58}, "work_function_eV": {"the_layer_alone": 5.55, "with_it": 4.88}, "wavenumbers_cm-1": "107 130 162 231 295 476 1531 3614 3727", "to_the_nearest_spectators_Å": ["H3–F(l) 2.28", "O1–F(l) 2.59", "O1–F(l) 2.84"], "structure_Å": "O1 0.00 0.00 1.92; H2 0.53 0.31 2.68; H3 -0.93 -0.05 2.20; F(l) -2.06 -0.59 0.29; F(l) 2.33 1.03 1.46; F(l) 0.16 2.81 1.52"}, "notes": ["H2O* is bound differently on the clean face (O to 1 Mo), so the two faces' values are of unlike states."], "run_times": ["a search for a fragment's layers with the learned potential PET-MAD (92 atoms): 2,393 s on 16 vCPUs (AMD EPYC).", "anneals by molecular dynamics, and relaxations with a learned potential, and not DFT (78 atoms): 131 s on one shared H100.", "relaxations with a learned potential, and not DFT, 2 runs (78 to 81 atoms): 1 to 2 s each on one shared H100.", "rev-vdW-DF2 relaxation of a slab in our DFT code, 9 runs (78 to 81 atoms): 88 to 261 s each on 16 vCPUs (AMD EPYC, Intel Xeon).", "rev-vdW-DF2 single point on a slab in our DFT code, with a search for lower electronic states, 4 runs (78 to 81 atoms): 23 to 560 s each on 16 vCPUs (AMD EPYC, Intel Xeon).", "a search for a fragment's poses with the learned potential PET-MAD (69 atoms): 110 s on 16 vCPUs (AMD EPYC).", "a search for a fragment's poses among spectators with the learned potential PET-MAD (81 atoms): 261 s on 16 vCPUs (AMD EPYC).", "r²SCAN+rVV10 single point on a slab in our DFT code, with a search for lower electronic states, 2 runs (78 to 81 atoms): 198 to 590 s each on 16 vCPUs (AMD EPYC, Intel Xeon).", "optB88-vdW single point on a slab in our DFT code, with a search for lower electronic states, 2 runs (78 to 81 atoms): 85 to 133 s each on 16 vCPUs (AMD EPYC, Intel Xeon).", "RPBE single point on a slab in our DFT code, with a search for lower electronic states, 2 runs (78 to 81 atoms): 52 to 56 s each on 16 vCPUs (AMD EPYC).", "rev-vdW-DF2 force constants of an adsorbate by finite differences in our DFT code (81 atoms): 854 s on 16 vCPUs (Intel Xeon)."]}